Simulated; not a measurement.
{"title": "H* + H* → H₂(g), at the two atoms of one dimer (Ge–H and Ge–H) on Si₀.₇₅Ge₀.₂₅(001)-2×1, strained to the lattice of Si (−1.0%)", "sort": "recombinative desorption", "process": "epitaxy on Si₀.₇₅Ge₀.₂₅ from the vapour, or its doping, pretreatment or contamination", "equation": "H* + H* → H₂(g)", "surface": "Si₀.₇₅Ge₀.₂₅(001)-2×1, strained to the lattice of Si (−1.0%): rows of dimers, eight to a cell. It is clean but for the reacting site. The site is the two atoms of one dimer (Ge and Ge), which each bear H. In the equation, * marks a group on the surface.", "series": [{"series": "recombinative desorption, as the crystal changes (reaction: H* + H* → H₂(g); face: (001)-2×1; cover of the other sites: none; strain: that of growth on Si; at the two atoms of one dimer (Ge–H and Ge–H))", "what_changes": "the crystal", "here": "Si₀.₇₅Ge₀.₂₅"}, {"series": "recombinative desorption, as the site's atoms change (reaction: H* + H* → H₂(g); crystal: Si₀.₇₅Ge₀.₂₅; face: (001)-2×1; cover of the other sites: none; site: the two atoms of one dimer; strain: that of growth on Si)", "what_changes": "the site's atoms", "here": "at the two atoms of one dimer (Ge–H and Ge–H)"}, {"series": "recombinative desorption, as the reaction changes (crystal: Si₀.₇₅Ge₀.₂₅; face: (001)-2×1; cover of the other sites: none; site: the two atoms of one dimer; site's atoms: Ge and Ge; strain: that of growth on Si)", "what_changes": "the reaction", "here": "H* + H* → H₂(g), at the two atoms of one dimer (Ge–H and Ge–H)"}, {"series": "recombinative desorption, as the cover of the other sites changes (reaction: H* + H* → H₂(g); crystal: Si₀.₇₅Ge₀.₂₅; face: (001)-2×1; strain: that of growth on Si; at the two atoms of one dimer (Ge–H and Ge–H))", "what_changes": "the cover of the other sites", "here": "none"}, {"series": "recombinative desorption, as the site changes (reaction: H* + H* → H₂(g); crystal: Si₀.₇₅Ge₀.₂₅; face: (001)-2×1; cover of the other sites: none; site's atoms: Ge and Ge; strain: that of growth on Si)", "what_changes": "the site", "here": "at the two atoms of one dimer (Ge–H and Ge–H)"}], "method": {"slab": "The slab has 7 atomic layers, and was built, before its strain, at the weighted mean of the r²SCAN+rVV10 lattice constants of Si and Ge. Its atoms are in one fixed random arrangement, apart from the site's, and other arrangements would give other values. Its lowest two layers are held, as is the underside's ending of H. The top's reconstruction and cover were chosen, and weren't tested against others. For this record DFT relaxed all but the 64 held atoms of the slab's 146 (Ge₂₉Si₈₃H₃₄), in a periodic cell of 15.37 by 15.37 Å at 90° (2.36 nm²) that is 25 Å high.", "dft": "Plane-wave PAW DFT in our DFT code, with a cutoff of 510 eV (around which the plane waves fade out), the single k-point (0.25, 0.25), Gaussian smearing of 0.02 eV and a dipole correction. Each gas is one molecule in a box, at the same cutoff. Structures were converged on r²SCAN+rVV10's own forces, to 0.03 eV/Å unless a doubt says otherwise, by our optimiser, in which a learned potential only chooses the next point. Each energy is then a single point with a search for lower electronic states, magnetic ones included. The values in HSE06-D3(BJ), rev-vdW-DF2 and RPBE are such single points on r²SCAN+rVV10's structures, and not those methods' own minima or saddles. RPBE has no dispersion term, so can put a state that dispersion binds, as it does a large adsorbed molecule, far too high.", "search": "Paths were searched with the potential PET-MAD (PET-MAD-S 1.6, learned from r²SCAN without spin), with D3(BJ) added. From 3 choices of reacting atoms it relaxed 191 poses with the bonds half made, tried to climb from 4 of them to saddles, and drove the bonds from 20 other starts, and found 24 paths, repeats included. 3 of the lowest paths were then tried in DFT. The record gives one that runs downhill from the gas if there is one, and otherwise the lowest, preferring those without side reactions. Each saddle has a negative curvature in DFT, and was followed down on both sides. A lower path, or another reaction altogether, may exist.", "zero_point_terms": "They are harmonic, from the vibrations of 8 atoms at and around the reacting bonds, with all the others held. Each is for r²SCAN+rVV10's own states, and needn't suit a method whose value is between others."}, "known_errors": ["This sort of step missed our check against measurements. Against 6 measured barriers to the desorption of H₂ from Si, Ge and diamond, and of HCl and HBr from Ge, with zero-point terms added and the lowest of our mechanisms for each, r²SCAN+rVV10 was off by 0.33 eV on average (15% of their mean size), and too high in 4. On the same structures the error was 0.34 eV (15%) in HSE06-D3(BJ), 0.43 eV (19%) in rev-vdW-DF2, 0.49 eV (21%) in RPBE. Of 8 differences over 0.3 eV between those cases, r²SCAN+rVV10 had the right sign in 8, and was off by 0.63 eV (39%) on average. Most of the references rest on desorption peaks with an assumed prefactor, and are uncertain by about 15%. The largest misses, on diamond, are each for one mechanism. ", "In 94 random steps of this kind, a second search with two to four times the tries found a path more than 0.1 eV lower, or one with no barrier, in 6, where barriers averaged 1.0 eV. Six slower ones hadn't ended, and neither search can find a mechanism that wasn't among its routes.", "On our structures, mostly of non-metals, VASP's single points repeated 133 of r²SCAN+rVV10's barriers to 0.008 eV on average (1% of their mean size), and 159 reaction energies to 0.012 eV (1%). A finer k-mesh moved such values by under 0.01 eV on average (under 1%), and by 0.17 eV at most.", "Energies are electronic ones, extrapolated to no smearing, with no zero-point, thermal or entropy terms and no spin–orbit coupling. They hold for this slab and coverage, and the slab's size wasn't varied for this case."], "doubts": ["Some of these results are doubtful; see the notes after them."], "reacting_bonds": {"site_and_mechanism": "the two groups join and leave", "bonds_to_form": ["H145–H146"], "bonds_to_break": ["Ge11–H145", "Ge12–H146"], "pairs_that_the_search_drew_together": ["Ge12–H145"]}, "outcome": "One saddle was found on the path.", "values": [{"quantity": "barrier", "definition": "The energy of the saddle less that of the surface before the step. The path itself starts 0.86 eV above the latter, and no barrier between those two was calculated.", "eV": {"r²SCAN+rVV10": 2.0, "HSE06-D3(BJ)": 2.01, "rev-vdW-DF2": 1.76, "RPBE": 1.78}, "agreement": "The slab's 3 methods with dispersion span 0.25 eV, or 12% of r²SCAN+rVV10's value.", "zero_point_term_to_add_eV": {"r²SCAN+rVV10": -0.11}}, {"quantity": "reverse barrier", "definition": "The energy of the saddle less that of the path's end.", "eV": {"r²SCAN+rVV10": 0.8, "HSE06-D3(BJ)": 0.87, "rev-vdW-DF2": 0.92, "RPBE": 1.01}, "agreement": "The slab's 3 methods with dispersion span 0.12 eV, or 15% of r²SCAN+rVV10's value.", "zero_point_term_to_add_eV": {"r²SCAN+rVV10": -0.02}}, {"quantity": "reaction energy", "definition": "The energy of the products apart less that of the surface before the step. It's negative where the step releases energy. The surface after is the lowest of 3 relaxed forms.", "eV": {"r²SCAN+rVV10": 1.27, "HSE06-D3(BJ)": 1.25, "rev-vdW-DF2": 0.9, "RPBE": 0.75}, "agreement": "The slab's 3 methods with dispersion agree on the sign, and span 0.37 eV, or 29% of r²SCAN+rVV10's value. RPBE, without dispersion, has the same sign as r²SCAN+rVV10.", "zero_point_term_to_add_eV": {"r²SCAN+rVV10": -0.14}}, {"quantity": "reaction energy before anything leaves", "definition": "The energy of the path's end less that of the surface before the step.", "eV": {"r²SCAN+rVV10": 1.2, "HSE06-D3(BJ)": 1.14, "rev-vdW-DF2": 0.83, "RPBE": 0.78}, "agreement": "The slab's 3 methods with dispersion agree on the sign, and span 0.37 eV, or 31% of r²SCAN+rVV10's value. RPBE, without dispersion, has the same sign as r²SCAN+rVV10.", "zero_point_term_to_add_eV": {"r²SCAN+rVV10": -0.09}}, {"quantity": "desorption energy of what leaves", "definition": "The energy of the products apart less that of the path's end. It includes the surface's relaxation afterwards, and no barrier to it was searched for.", "eV": {"r²SCAN+rVV10": 0.07, "HSE06-D3(BJ)": 0.11, "rev-vdW-DF2": 0.07, "RPBE": -0.03}, "agreement": "The slab's 3 methods with dispersion agree on the sign, and span 0.04 eV.", "zero_point_term_to_add_eV": {"r²SCAN+rVV10": -0.05}}], "rate_constants": {"about": "log₁₀ of rates in s⁻¹ over one saddle at one site, by harmonic transition-state theory. Each takes its method's energies, and r²SCAN+rVV10's quantum vibrations of the atoms that the zero-point terms cover, with those under 50 cm⁻¹ raised to that. The spread is that of the methods with dispersion. It isn't the whole error, since tunnelling, other paths, anharmonic motion and the other atoms' entropy are left out. None is given where a barrier is too low for the theory, or from a molecule that the method binds by under 3kT. They haven't been checked against measurements, and aren't rates of growth or etching.", "tables": [{"of": "From the surface before the step over the saddle.", "rates": [{"celsius": 400, "log10_per_second": {"r²SCAN+rVV10": -0.8, "HSE06-D3(BJ)": -0.8, "rev-vdW-DF2": 1.1, "RPBE": 0.8}, "spread_in_decades": 1.9}, {"celsius": 600, "log10_per_second": {"r²SCAN+rVV10": 2.5, "HSE06-D3(BJ)": 2.5, "rev-vdW-DF2": 4.0, "RPBE": 3.8}, "spread_in_decades": 1.5}, {"celsius": 800, "log10_per_second": {"r²SCAN+rVV10": 4.6, "HSE06-D3(BJ)": 4.6, "rev-vdW-DF2": 5.8, "RPBE": 5.7}, "spread_in_decades": 1.2}, {"celsius": 1000, "log10_per_second": {"r²SCAN+rVV10": 6.1, "HSE06-D3(BJ)": 6.1, "rev-vdW-DF2": 7.0, "RPBE": 6.9}, "spread_in_decades": 0.9}]}]}, "notes": ["HSE06-D3(BJ)'s values are less sure, since the program warned of the surface before the step, the saddle, the path's end and the surface after the step (dispersion reference change)."], "states": {"about": "All of these are r²SCAN+rVV10's, unless a key names another method. An atom's number is its place in the cell, and a bonded neighbour is any atom within about 1.3 times the sum of the covalent radii, which at a saddle can be a mere contact. Energies count from the surface before the step, with any arriving gas far away. An imaginary wavenumber is from DFT's curvature along a direction that the optimiser's model gave, so its size is a lower limit. Stiff vibrations are the harmonic ones above 1300 cm⁻¹, of the atoms around the reacting bonds alone. Bader's charges are left out where their basins were doubtful, and on a slab with covalent bonds between like atoms, where their signs can mislead. Löwdin's are on another scale, and are too positive by the electrons that their orbitals miss, as their mean shows. A slab's gap and edges are those of the whole thin slab at its k-points, surface states and underside included, so they aren't the material's own. Those points omit Γ, so they can overstate even the slab's gap, and serve only to compare states. Where a molecule has no bound empty level, its LUMO is a state of its box. The dipole is the whole cell's, and is positive where its positive end is on top.", "in_order": [{"state": "the surface before the step", "is": "a minimum", "energy_eV": 0.0, "lengths_Å": {"H145–H146": 3.63, "Ge11–H145": 1.54, "Ge12–H146": 1.53, "Ge12–H145": 3.31}, "stiff_vibrations_per_cm": [2065, 2075], "bonded_neighbours_Å": {"Ge11": "H145 1.54, Si27 2.38, Ge23 2.43, Ge12 2.48", "Ge12": "H146 1.53, Si28 2.39, Si24 2.40, Ge11 2.48", "H145": "Ge11 1.54", "H146": "Ge12 1.53"}, "loewdin_charges_e": {"Ge11": 0.08, "Ge12": 0.07, "H145": -0.01, "H146": -0.01, "mean of all atoms": 0.04}, "gap_eV": {"r²SCAN+rVV10": 0.74, "HSE06-D3(BJ)": 1.12}, "band_edges_from_the_vacuum_eV": {"r²SCAN+rVV10": {"highest_filled": -5.31, "lowest_empty": -4.57}, "HSE06-D3(BJ)": {"highest_filled": -5.46, "lowest_empty": -4.35}}, "dipole_e_Å": -0.21}, {"state": "the path's start", "is": "a minimum", "energy_eV": 0.86, "lengths_Å": {"H145–H146": 2.39, "Ge11–H145": 1.54, "Ge12–H146": 1.76, "Ge12–H145": 4.1}, "other_bonds_since_the_reactants": "Ge11–H146 formed, and Ge11–Ge12 parted"}, {"state": "the saddle", "is": "a saddle", "energy_eV": 2.0, "lengths_Å": {"H145–H146": 1.07, "Ge11–H145": 1.7, "Ge12–H146": 1.99, "Ge12–H145": 3.02}, "angles_deg": {"Ge11–H145–H146": 76, "Ge12–H146–H145": 158}, "imaginary_wavenumber_per_cm": 1157, "stiff_vibrations_per_cm": [1643], "bonded_neighbours_Å": {"Ge11": "H145 1.70, H146 1.78, Si27 2.38, Ge23 2.43, Ge12 2.68", "Ge12": "Si28 2.44, Si24 2.45, Ge11 2.68", "H145": "Ge11 1.70", "H146": "Ge11 1.78"}, "loewdin_charges_e": {"Ge11": 0.13, "Ge12": -0.17, "H145": 0.04, "H146": 0.14, "mean of all atoms": 0.04}, "gap_eV": {"r²SCAN+rVV10": 0.75, "HSE06-D3(BJ)": 1.13}, "dipole_e_Å": -0.2}, {"state": "the path's end", "is": "a minimum", "energy_eV": 1.2, "lengths_Å": {"H145–H146": 0.75, "Ge11–H145": 2.85, "Ge12–H146": 3.81, "Ge12–H145": 4.3}, "stiff_vibrations_per_cm": [4340], "bonded_neighbours_Å": {"Ge11": "Si27 2.37, Ge23 2.41, Ge12 2.51", "Ge12": "Si28 2.46, Si24 2.47, Ge11 2.51", "H145": "H146 0.75", "H146": "H145 0.75"}, "loewdin_charges_e": {"Ge11": 0.21, "Ge12": -0.14, "H145": 0.05, "H146": 0.05, "mean of all atoms": 0.04}, "gap_eV": {"r²SCAN+rVV10": 0.72, "HSE06-D3(BJ)": 1.1}, "dipole_e_Å": -0.2}, {"state": "the surface after the step", "is": "a minimum", "bonded_neighbours_Å": {"Ge11": "Si27 2.37, Ge23 2.41, Ge12 2.50", "Ge12": "Si28 2.46, Si24 2.47, Ge11 2.50"}, "loewdin_charges_e": {"Ge11": 0.2, "Ge12": -0.13, "mean of all atoms": 0.04}, "gap_eV": {"r²SCAN+rVV10": 0.71, "HSE06-D3(BJ)": 1.09}, "band_edges_from_the_vacuum_eV": {"r²SCAN+rVV10": {"highest_filled": -5.32, "lowest_empty": -4.61}, "HSE06-D3(BJ)": {"highest_filled": -5.47, "lowest_empty": -4.38}}, "dipole_e_Å": -0.24}, {"state": "the leaving gas", "is": "a molecule of H₂", "lengths_Å": {"H145–H146": 0.74}, "stiff_vibrations_per_cm": [4431], "bonded_neighbours_Å": {"H145": "H146 0.74", "H146": "H145 0.74"}, "loewdin_charges_e": {"H145": 0.04, "H146": 0.04, "mean of all atoms": 0.04}, "homo_lumo_gap_eV": {"r²SCAN+rVV10": 10.91, "HSE06-D3(BJ)": 11.49}}]}, "structures": {"about": "Positions in Å of the reacting groups and the atoms that hold them, with the vacuum along +z. The slab is periodic in its plane, so two bonded atoms may be printed a cell apart. The minima and saddles are r²SCAN+rVV10's.", "the path's start": "Ge11 7.99 7.75 15.17; Ge12 11.35 7.68 15.58; Ge23 7.79 5.65 13.99; Si24 11.43 5.83 13.95; Si27 7.84 9.76 13.93; Si28 11.44 9.52 13.93; H145 7.37 7.78 16.58; H146 9.60 7.71 15.72", "the saddle": "Ge11 8.42 7.73 14.89; Ge12 11.03 7.69 15.50; Ge23 7.80 5.57 13.98; Si24 11.42 5.82 13.96; Si27 7.85 9.83 13.92; Si28 11.43 9.53 13.94; H145 8.21 7.78 16.58; H146 9.28 7.75 16.45", "the path's end": "Ge11 8.68 7.73 14.82; Ge12 11.07 7.69 15.59; Ge23 7.78 5.65 14.01; Si24 11.45 5.85 13.98; Si27 7.83 9.77 13.94; Si28 11.45 9.49 13.96; H145 7.09 7.99 17.18; H146 7.78 8.01 17.48"}, "notes_on_the_results": {"doubts": ["As relaxed, the path's start differs from the surface as it was built and described: it has lost 1 Ge–Ge bond.", "The path's start lies 0.86 eV above the surface before the step. No path up to it was converged, so a higher saddle may lie there.", "By the path's start, Ge11–Ge12 parted too. The equation doesn't show that, and the energies include it."]}, "run_times": ["relaxations with the learned potential PET-MAD and D3(BJ) (146 atoms): 81 s on 8 vCPUs (AMD EPYC).", "r²SCAN+rVV10 relaxation in our DFT code, with the learned potential PET-MAD choosing the steps, 6 runs (144 to 146 atoms): 81 to 172 s each on 16 vCPUs (AMD EPYC).", "r²SCAN+rVV10 single point in our DFT code, with a search for lower electronic states, 10 runs (144 to 146 atoms): 192 to 588 s each on 16 vCPUs (AMD EPYC, Intel Xeon).", "search for the step's paths with the learned potential PET-MAD and D3(BJ) (146 atoms): 1,194 s on 16 vCPUs (Intel Xeon).", "r²SCAN+rVV10 search for saddles and their ends in our DFT code, with the learned potential PET-MAD choosing the steps (146 atoms): 2,437 s on 16 vCPUs (AMD EPYC).", "r²SCAN+rVV10 relaxation of a molecule in our DFT code, with the learned potential PET-MAD choosing the steps (2 atoms): 39 s on 8 vCPUs (Intel Xeon).", "r²SCAN+rVV10 single point of a molecule in our DFT code, with a search for lower electronic states (2 atoms): 61 s on 8 vCPUs (Intel Xeon).", "rev-vdW-DF2 single point of a molecule in our DFT code, with a search for lower electronic states (2 atoms): 33 s on 8 vCPUs (Intel Xeon).", "RPBE single point of a molecule in our DFT code, with a search for lower electronic states (2 atoms): 12 s on 8 vCPUs (Intel Xeon).", "HSE06-D3(BJ) single point of a molecule in our DFT code, with a search for lower electronic states (2 atoms): 21 s on 8 vCPUs (Intel Xeon).", "rev-vdW-DF2 single point in our DFT code, with a search for lower electronic states (146 atoms): 124 s on 16 vCPUs (AMD EPYC).", "RPBE single point in our DFT code, with a search for lower electronic states (146 atoms): 122 s on 16 vCPUs (Intel Xeon).", "HSE06-D3(BJ) single point in our DFT code, with a search for lower electronic states (146 atoms): 22 s on one H200.", "rev-vdW-DF2 single points on 3 structures in our DFT code, with a search for lower electronic states (146 atoms): 808 s on 16 vCPUs (Intel Xeon).", "RPBE single points on 3 structures in our DFT code, with a search for lower electronic states (146 atoms): 207 s on 16 vCPUs (AMD EPYC).", "HSE06-D3(BJ) single points on 3 structures in our DFT code, with a search for lower electronic states (146 atoms): 6,296 s on 16 vCPUs (Intel Xeon).", "r²SCAN+rVV10 force constants by finite differences in our DFT code, 4 runs (144 to 146 atoms): 594 to 881 s each on 16 vCPUs (AMD EPYC, Intel Xeon).", "r²SCAN+rVV10 force constants by finite differences in our DFT code (2 atoms): 45 s on 8 vCPUs (Intel Xeon)."]}